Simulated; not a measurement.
{"formula": "CaRuSi3", "space_group": "I4mm", "property": "relaxed structure and formation energy", "method": {"name": "r²SCAN", "program": "dft", "known_error": "On alloys and other crystals with few anions or none in our tests, it missed measured formation enthalpies by 0.05 eV per atom and volumes by 1.5% on average. Its competing phases and elements may have used any of our builds. Put on one zero, their energies agreed within 0.13 meV per atom in nine of ten, but about one magnetic run in fifty ended in another state."}, "notes": ["A learned potential took the relaxation's first steps, and DFT finished it. No distortion of lower symmetry was looked for, except any that an order of spins or orbitals brings, so the crystal may be unstable against one.", "The hull is built from a list of measured and predicted phases of these elements, in the same method. Most of those were relaxed by a learned potential and then loosely by DFT, which in a few left the potential's cell as it was.", "In our tests the cohesive energies of 22 transition metals missed by 0.4 eV per atom on average, and a compound carries its elements' errors in proportion.", "The states at the Fermi level are averaged over about 0.1 eV.", "A label such as Si1 counts that element's sites, in the structure's order.", "The formation energy is relative to fcc Ca, hcp Ru and diamond Si.", "Our list of phases has no other structure of this formula, so none was compared."], "values": {"formation_energy_eV_per_atom": -0.491, "energy_above_hull_meV_per_atom": 92, "cohesive_energy_eV_per_atom": 4.97, "band_gap_eV": 0.0, "states_at_fermi_level_per_eV_per_atom": 0.39, "unenhanced_sommerfeld_coefficient_mJ_per_K2_per_mol_of_atoms": 0.91, "density_g_per_cm3": 4.36, "volume_Å3_per_atom": 17.15, "magnetic_order": "none", "dimensions_of_bonding": 3, "is_polar": true, "nearest_neighbours_Å": {"Ru–Si": 2.35, "Ca–Si": 3.03}, "neighbours": {"Ca": "12 Si (4 at 3.03, 4 at 3.16 and 4 at 3.37 Å) and 4 Ru at 3.29 Å", "Ru": "5 Si (4 at 2.35 and 1 at 2.39 Å) and 4 Ca at 3.29 Å", "Si1": "1 Ru at 2.39 Å, 4 Si at 2.57 Å and 4 Ca at 3.03 Å", "Si2": "2 Ru at 2.35 Å, 2 Si at 2.57 Å and 4 Ca (2 at 3.16 and 2 at 3.37 Å) [4 more Si at 2.91 Å]"}, "lowest_mixture_of_other_formulas": [{"formula": "RuSi2", "space_group": "Cmce", "share_of_atoms": 0.6, "formation_energy_eV_per_atom": -0.566, "structure_is_from": "the Materials Project"}, {"formula": "CaSi", "space_group": "Cmcm", "share_of_atoms": 0.4, "formation_energy_eV_per_atom": -0.609, "structure_is_from": "the Materials Project"}], "energy_above_that_mixture_meV_per_atom": 92}, "structure": {"cell": {"a": 4.114, "c": 10.134}, "sites": [["Ca", "2a", 0, 0, 0], ["Ru", "2a", 0, 0, 0.3487], ["Si", "2a", 0, 0, 0.5845], ["Si", "4b", 0, 0.5, 0.2369]], "relaxed_in": "r²SCAN", "before_relaxation": {"source": "a calculated one from the Alexandria database", "space_group": "I4mm", "cell": {"a": 4.158, "c": 10.093}, "sites": [["Ca", "2a", 0, 0, 0], ["Ru", "2a", 0, 0, 0.3509], ["Si", "2a", 0, 0, 0.5879], ["Si", "4b", 0, 0.5, 0.2396]]}}, "notes_on_the_results": {"notes": ["No lower state came from starting with parallel or opposed spins."]}, "run_times": {"relaxation_and_ground_state": ["The learned potential PET-MAD, first guess at the structure, which DFT may not use (5 atoms): 11 s on 4 vCPUs (AMD EPYC).", "r²SCAN single point, 9 runs: from 5 s (5 atoms, 392 k-points, light settings) to 13 s (10 atoms, 200 k-points, spin-polarised, light settings) on 4 vCPUs (AMD EPYC), summing to 71 s.", "r²SCAN single point (10 atoms, 288 k-points, spin-polarised, light settings): 11 s on 16 vCPUs (AMD EPYC).", "r²SCAN relaxation (5 atoms, 512 k-points, 5 steps): 12 s on 4 vCPUs (AMD EPYC).", "r²SCAN single point with band energies (5 atoms, 512 k-points, bands at 284 k-points): 14 s on 4 vCPUs (AMD EPYC).", "Together these used 10 vCPU-minutes."]}}